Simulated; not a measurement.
{"formula": "BaAg2Au3", "space_group": "Cmcm", "property": "electric field gradients and quadrupole couplings", "method": {"name": "r²SCAN", "program": "dft", "known_error": "These runs use's own PAW data, which differ from the ground state's."}, "notes": ["The gradients are for atoms at rest. Vzz is the tensor's principal value of largest size. A coupling is the size of eQVzz/h, for the isotope's tabulated quadrupole moment Q (Stone, IAEA, INDC(NDS)-0833, 2021). A site's number counts its element's sites in the structure's order.", "Spin–orbit coupling is left out, which can move the gradients at and beside Au. In our tests it moved some heavy elements' by next to nothing, and Bi's in Bi₂Se₃ by over half."], "caution": "Some of these results are doubtful; see the notes after them.", "structure": {"cell": {"a": 10.898, "b": 9.426, "c": 5.545}, "sites": [["Ba", "4c", 0, 0.206, 0.25], ["Ag", "8e", 0.2775, 0, 0], ["Au", "4c", 0, 0.5669, 0.25], ["Au", "8g", 0.1896, 0.7666, 0.25]], "relaxed_in": "r²SCAN", "starting_structure": "a calculated one from the Alexandria database"}, "values": {"sites": {"Ba": {"Vzz_1e21_V_per_m2": 5.69, "asymmetry": 0.66, "isotope": "137Ba", "quadrupole_coupling_size_MHz": 32.5, "highest_NQR_line_MHz": 17.4}, "Ag": {"Vzz_1e21_V_per_m2": -4.22, "asymmetry": 0.83}, "Au1": {"Vzz_1e21_V_per_m2": -17.8, "asymmetry": 0.47, "Vzz_axis": "along a", "isotope": "197Au", "quadrupole_coupling_size_MHz": 235, "highest_NQR_line_MHz": 122}, "Au2": {"Vzz_1e21_V_per_m2": -24.1, "asymmetry": 0.63, "Vzz_axis": "at 30° to its shortest bond (to Ag)", "isotope": "197Au", "quadrupole_coupling_size_MHz": 319, "highest_NQR_line_MHz": 170}}}, "ground_state": {"method": "r²SCAN", "program": "dft", "energy_above_hull_meV_per_atom": 39, "magnetic_order": "none"}, "notes_on_the_results": {"notes": ["By Löwdin's projections in the DFT code, Au1's d orbitals hold 9.78 electrons, and dxy + dx²−y² − (dxz + dyz)/2 − dz² is +0.01, with z along the axis of Vzz; Au2's d orbitals hold 9.78 electrons, and dxy + dx²−y² − (dxz + dyz)/2 − dz² is +0.02, with z along the axis of Vzz. These counts move charge from anions to cations, so they compare only between sites with like neighbours, and to about 0.03 electron. A positive imbalance makes Vzz more positive, but uneven p orbitals, which aren't counted, often outweigh it.", "The gradient at Au1 and Au2 is less sure than the known error says. Those of linear gold(I) were 11 to 38% too small, and those of square-planar gold(III) up to 1.9 mm/s off, most of all where the measured one is near zero.", "At Ba and Ag, a coarser mesh of k-points may change the gradient by up to a quarter, or by 0.04 × 10²¹ V/m² where it is small.", "Where the asymmetry is near 1, Vzz's sign and axis say little."]}, "run_times": {"this_property": ["r²SCAN single point with electric field gradients (12 atoms, 686 k-points): 55 s on 4 vCPUs (Intel Xeon).", "r²SCAN single point with electric field gradients on a coarser k-mesh as a check (12 atoms, 336 k-points): 35 s on 4 vCPUs (Intel Xeon).", "r²SCAN single point (12 atoms, 336 k-points): 21 s on 16 vCPUs (AMD EPYC).", "Together these used 12 vCPU-minutes."]}}